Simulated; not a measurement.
{"formula": "Ba2ZrS4", "space_group": "I4/mmm", "property": "the gap and the moments in a hybrid functional", "method": {"name": "a hybrid functional, starting from the crystal as relaxed in r²SCAN+rVV10", "program": "dft", "settings": {"hybrid": "r2SCANh"}, "run_in": "r²SCANh", "as_run": ["The DFT code calculated the crystal as relaxed in r²SCAN+rVV10, with no atom moved, in r²SCANh, which has 10% exact exchange at every range, with the rest of exchange and correlation from r²SCAN."], "in_general": "Bands and any moments are made self-consistent in the hybrid from the ground state's magnetic order, with atoms held and without spin–orbit coupling. The less a crystal screens, the more exact exchange it needs. In our tests against 125 nonmagnetic solids' measured gaps, HSE06 was mostly nearer where PBE0 gave under 5 eV, which averaged 0.5 too wide. PBE0 was nearer above. Beyond 6.5 eV both fell short. The DFT code gives the levels and the moments, and our own scripts find the band edges among them."}, "notes": ["The DFT code calculated the crystal as relaxed in r²SCAN+rVV10, with no atom moved, in r²SCANh, which has 10% exact exchange at every range, with the rest of exchange and correlation from r²SCAN."], "structure": {"cell": {"a": 4.959, "c": 15.761}, "sites": [["Ba", "4e", 0, 0, 0.3582], ["Zr", "2a", 0, 0, 0], ["S", "4c", 0, 0.5, 0], ["S", "4e", 0, 0, 0.1636]], "relaxed_in": "r²SCAN+rVV10", "starting_structure": "a calculated one from the Materials Project"}, "values": {"band_gap_by_r²SCANh_in_eV": 1.43}, "notes_on_the_results": {"notes": ["Band gap (r²SCANh): 1.43 eV, indirect, from the zone-boundary point k = (0.5, 0.5, 0) to Γ. The least direct gap is 1.58 eV, at Γ. r²SCAN+rVV10's own gap is 0.89 eV, and its least direct gap is 1.04 eV. Here k is in the reciprocal axes of the conventional cell."]}, "run_times": {"this_calculation": ["r²SCANh single point (7 atoms, 72 k-points): 7 s on 16 vCPUs (AMD EPYC).", "r²SCANh single point with band energies (7 atoms, 72 k-points, bands at 2 k-points): 10 s on 16 vCPUs (AMD EPYC).", "Together these used 4.5 vCPU-minutes."]}}